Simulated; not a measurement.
{"formula": "CaRu4B4", "space_group": "P4_2/n", "property": "Bader charges", "method": {"name": "r²SCAN, with Bader's analysis of the density", "program": "our DFT code", "known_error": "In our tests on over 100 crystals, our DFT code's and VASP's mean charges of an element differed by 0.01 e in the median, and by about 0.3 e at most, in perchlorates, where our DFT code's match a calculation with all the electrons."}, "notes": ["A Bader charge is not an oxidation state: in a salt it's usually smaller, and in an alloy it also counts how the atoms share the space.", "Our own script averages the atoms' charges, and gives any maximum of the density on a bond between two like atoms of a non-metal or metalloid to those atoms.", "Electrons between the atoms, as in an electride, count as an atom's unless the density has a maximum there."], "values": {"mean_charges_e": {"Ca": 1.43, "Ru": -0.12, "B": -0.24}, "mean_basin_volumes_Å3": {"Ca": 12.8, "Ru": 15.6, "B": 8.9}}, "structure": {"origin_choice": 2, "cell": {"a": 7.393, "c": 4.057}, "sites": [["Ca", "2a", 0.25, 0.25, 0.25], ["Ru", "8g", 0.1084, 0.6373, 0.1365], ["B", "8g", 0.0487, 0.9195, 0.1376]], "relaxed_in": "r²SCAN", "starting_structure": "a calculated one from the Alexandria database"}, "ground_state": {"method": "r²SCAN", "program": "our DFT code", "energy_above_hull_meV_per_atom": 18, "magnetic_order": "none"}, "run_times": {"this_property": ["Our DFT code, r²SCAN single point with Bader charges (18 atoms, 400 k-points): 24 s on 16 vCPUs (AMD EPYC)."]}}